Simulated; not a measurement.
{"formula": "Sr3Pd2Zn4", "space_group": "C2/m", "property": "optical response and colour of a metal", "method": {"name": "r²SCAN", "program": "dft", "known_error": "In our tests on 21 metals, its reflectance near 633 nm missed the measured one by 4 percentage points in the median, but by 19 to 28 in copper, TiN and AuAl₂, and in an earlier test by 38 in VN."}, "notes": ["The spectrum is that of independent particles, without local fields or spin–orbit coupling. The free electrons' damping isn't calculated, but taken as 0.1 eV. The transitions between bands are smeared by 0.1 eV, and their lifetimes, which would smooth peaks and dips, are left out.", "A reflectance is a flat surface's at normal incidence, and the colour is that of its mirror reflection in daylight. They and ε are means over polarisations. The film is free-standing and has that mean ε, and the sunlight is AM1.5G. The sphere is far smaller than the wavelength, and a value for a range is a mean over photon energy.", "The lowest plasmon is taken as the first energy at which ε₁ rises through zero with an ε₂ under 2, or under 5 if that zero is sharp. The strongest peak of energy loss can lie far higher."], "structure": {"cell": {"a": 11.616, "b": 4.392, "c": 8.815, "beta": 102.72}, "sites": [["Sr", "2a", 0, 0, 0], ["Sr", "4i", 0.3296, 0, 0.3406], ["Pd", "4i", 0.3909, 0, 0.7257], ["Zn", "4i", 0.0514, 0, 0.3821], ["Zn", "4i", 0.2777, 0, 0.9417]], "relaxed_in": "r²SCAN", "starting_structure": "a calculated one from the Alexandria database"}, "values": {"unscreened_plasma_energy_of_free_electrons_eV": 4.64, "least_unscreened_plasma_energy_over_polarisations_eV": 3.64, "polarisation_of_plasmon_and_onset": "in the direction in which the crystal conducts best", "lowest_plasmon_eV": 6.57, "interband_onset_eV": null, "reflectance_percent": {"450 nm": 55, "550 nm": 62, "633 nm": 61, "650 nm": 61}, "permittivity_at_633_nm": {"ε1": -10, "ε2": 9.9}, "interband_ε2": {"0.5 eV": 73, "0.75 eV": 28, "1 eV": 18, "1.25 eV": 16, "1.5 eV": 14, "2 eV": 9.0, "3 eV": 6.1, "5 eV": 2.5}, "plasmonic_quality_−ε1/ε2_at_633_nm": 1.0, "colour_CIELAB": {"L*": 83, "a*": -3, "b*": 6, "C*": 6}, "sunlight_absorbed_by_an_opaque_piece_percent": 32, "daylight_through_a_10_nm_film_percent": 44, "width_of_hyperbolic_range_eV": 0.0, "absorption_of_a_small_sphere_in_water_um2_per_um3": {"400 to 700 nm": 29, "700 to 1350 nm": 8.1}, "mean_interband_ε2_from_800_to_2500_nm": 25}, "ground_state": {"method": "r²SCAN", "program": "dft", "energy_above_hull_meV_per_atom": 16, "magnetic_order": "none"}, "notes_on_the_results": {"notes": ["The free electrons' plasma energy is 4.64 eV (5.2 along b, 4.9 at 26° from c and 3.6 at 39° from a). The plasmon is given for light polarised in the direction in which the crystal conducts best. With the transitions between bands, the lowest plasmon lies at 6.57 eV, where that polarisation's ε₁ rises through zero and ε₂, with the free electrons' part, is 1.6.", "For light polarised in the direction in which the crystal conducts best, the ε₂ of the transitions between bands is already over 1 at 0.3 eV, the lowest energy that is looked at, so no onset is given. A clear window, in which it stays under 1 just above the plasmon, is looked for only where the plasmon lies under 5 eV.", "At 633 nm, by axis, ε is −16 + 14i along b, −15 + 9.1i at 30° from c and 0.99 + 6.3i at 43° from a. Depending on the polarisation, the reflectance runs from 32 to 79%, a contrast of 47 points.", "Between 0.5 and 5 eV, a small sphere of it in water absorbs with its most prominent peak at 4.80 eV, where its cross-section for each volume is 123 μm² per μm³ and ε is −2.0 + 2.3i for the polarisation that absorbs most. The sphere's plasmon needs ε₁ near −3.5 and a small ε₂.", "From 4.15 eV to 7.14 eV, ε₁ is negative for one polarisation and positive for another, and that is the widest of several such stretches. But to count as hyperbolic it has to be larger in size than ε₂ in both, and no such range is 0.05 eV wide. Within that stretch it comes nearest at 6.28 eV, where ε is −0.41 + 2.0i at 27° from c and 0.90 + 3.1i at 40° from a."]}, "run_times": {"this_property": ["r²SCAN single point with independent-particle optics (9 atoms, 300 k-points, 146 bands, k·p interpolation between the k-points): 2.8 min on 4 vCPUs (AMD EPYC)."]}}